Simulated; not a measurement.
{"formula": "CrNi3Pd4", "space_group": "C2/m", "property": "plasma frequency and Fermi velocity", "method": {"name": "r²SCAN", "program": "The DFT code and BoltzTraP2 26.3.1", "known_error": "In our tests on 28 metals, its plasma frequencies missed the measured ones by 13% in the median and were mostly too high, most of all in the magnets Fe and FeSn, at 1.7 and 2.6 times the measured."}, "notes": ["BoltzTraP2 interpolated the bands from 6001 irreducible k-points. The sums over the Fermi surface are at 300 K, without spin–orbit coupling. The plasma frequency is Drude's, unscreened. All electrons are taken to have one mean free path λ, which isn't calculated. Correlations that make electrons heavier are left out.", "These are the figures of the magnetic order that is given, and can change much with that order.", "The remaining notes are on the crystal's structure and ground state.", "r²SCAN puts the magnetic metals Cr, Fe and Co too low in energy beside many of their compounds, so one that has been made can seem unstable, most of all where that element is among its competing phases.", "r²SCAN can give a metal moments that are too large, or that the real one lacks, and can choose the wrong order."], "caution": "The crystal's structure or ground state is in some doubt; see the notes after the results.", "values": {"plasma_frequency_eV": 3.03, "rms_fermi_velocity_1e5_m_per_s": 2.15, "resistivity_times_mean_free_path_1e-16_ohm_m2": 14.3, "lowest_plasma_frequency_eV": 2.57, "highest_plasma_frequency_eV": 3.42, "resistivity_times_mean_free_path_along_best_axis_1e-16_ohm_m2": 13.0, "resistivity_times_mean_free_path_along_worst_axis_1e-16_ohm_m2": 17.6, "spin_polarisation_of_current_percent": 25}, "structure": {"cell": {"a": 8.215, "b": 3.83, "c": 7.662, "beta": 117.83}, "sites": [["Cr", "2a", 0, 0, 0], ["Ni", "2c", 0, 0, 0.5], ["Ni", "4i", 0.4994, 0, 0.2552], ["Pd", "4i", 0.2503, 0, 0.8734], ["Pd", "4i", 0.2509, 0, 0.3787]], "relaxed_in": "r²SCAN", "starting_structure": "a calculated one from the Alexandria database"}, "ground_state": {"method": "r²SCAN", "program": "dft", "energy_above_hull_meV_per_atom": 85, "magnetic_order": "ferrimagnetic"}, "notes_on_the_results": {"notes": ["The plasma frequency is 3.42 eV along [10−1], 3.05 along b and 2.57 at 4° from [101], with a root mean square of 3.03.", "The resistivity times λ is 13.0 × 10⁻¹⁶ Ω m² at 6° from [10−1], 13.1 along b and 17.6 at 2° from [101], with a harmonic mean of 14.3.", "The mean plasma frequency is 2.40 eV for the majority spin and 1.85 eV for the minority spin, which add in squares. In these sums the two spins have 0.27 and 0.75 states per eV and atom, with root-mean-square velocities of 3.31 and 1.53 × 10⁵ m/s. With one relaxation time, the current's spin polarisation is 25%, in favour of the majority spin.", "The remaining notes are on the crystal's structure and ground state.", "In its magnetic order, a distortion shifts atoms by up to 0.03 Å, which is averaged out in the structure that is given."]}, "run_times": {"this_property": ["r²SCAN single point with band energies, 11 runs (16 atoms, 450 k-points, spin-polarised): from 4.9 min (bands at 160 k-points) to 17 min (bands at 112 k-points) on 4 vCPUs (Intel Xeon), summing to 96 min.", "r²SCAN single point with band energies, 34 runs (16 atoms, 450 k-points, spin-polarised): from 72 s to 9.5 min (both of those: bands at 261 k-points) on 16 vCPUs (Intel Xeon), summing to 2.0 h.", "BoltzTraP2, band interpolation and Boltzmann transport, 4 runs (16 atoms): from 8 s (25 bands, 112 irreducible k-points) to 41 s (26 bands, 2,067 irreducible k-points) on 4 vCPUs (AMD EPYC), summing to 72 s.", "BoltzTraP2, band interpolation and Boltzmann transport (16 atoms, 26 bands, 6,001 irreducible k-points): 1.8 min on 32 vCPUs (AMD EPYC).", "Together these used 39 vCPU-hours."]}}